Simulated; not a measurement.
{"formula": "LaCoIr2Al4", "space_group": "R-3m", "property": "relaxed structure and formation energy", "method": {"name": "r²SCAN", "program": "dft", "known_error": "On magnetic metals in our tests, it missed measured formation enthalpies by 0.08 eV per atom and volumes by 2% on average. Its competing phases and elements may have used any of our builds. Put on one zero, their energies agreed within 0.13 meV per atom in nine of ten, but about one magnetic run in fifty ended in another state."}, "notes": ["A learned potential took the relaxation's first steps, and DFT finished it. No distortion of lower symmetry was looked for, except any that an order of spins or orbitals brings, so the crystal may be unstable against one.", "The values with spin–orbit coupling rest on a further run, with no atom moved and the spins started along c. All the others leave it out.", "The hull is built from a list of measured and predicted phases of these elements, in the same method. Most of those were relaxed by a learned potential and then loosely by DFT, which in a few left the potential's cell as it was.", "In our tests the cohesive energies of 22 transition metals missed by 0.4 eV per atom on average, and a compound carries its elements' errors in proportion.", "The states at the Fermi level are averaged over about 0.1 eV.", "A label such as Al1 counts that element's sites, in the structure's order.", "The formation energy is relative to double hcp La, ferromagnetic fcc Co (lower in r²SCAN than its usual form), fcc Ir and fcc Al.", "Our list of phases has no other structure of this formula, so none was compared.", "r²SCAN puts the magnetic metals Cr, Fe and Co too low in energy beside many of their compounds, so one that has been made can seem unstable, most of all where that element is among its competing phases. In our tests, the formation energies of CoSb, Co₂P, Zr₂Co, HfCo₂, FeGe, FeSi and Cr₃Si lay about 0.1 to 0.2 eV per atom above measured ones, but those of Pt's alloys with Cr or Fe (CrPt₃, FePt, FePt₃ and Fe₃Pt) lay about as far below."], "caution": "Some of these results are doubtful; see the notes after them.", "values": {"formation_energy_eV_per_atom": -0.791, "energy_above_hull_meV_per_atom": 53, "cohesive_energy_eV_per_atom": 5.45, "band_gap_eV": 0.0, "states_at_fermi_level_per_eV_per_atom": 0.36, "unenhanced_sommerfeld_coefficient_mJ_per_K2_per_mol_of_atoms": 0.85, "density_g_per_cm3": 8.47, "volume_Å3_per_atom": 16.91, "magnetic_order": "antiferromagnetic", "kind_of_order_is_decided_in_this_method": true, "net_moment_μB_per_formula_unit": 0.0, "formation_energy_with_spin_orbit_eV_per_atom": -0.783, "band_gap_with_spin_orbit_eV": 0.0, "states_at_fermi_level_with_spin_orbit_per_eV_per_atom": 0.38, "dimensions_of_bonding": 3, "is_polar": false, "nearest_neighbours_Å": {"Co–Al": 2.39, "Ir–Al": 2.5, "La–Al": 3.2}, "neighbours": {"La": "6 Al at 3.20 Å and 6 Ir at 3.68 Å [2 more Al at 3.65 Å]", "Co": "8 Al (2 at 2.39 and 6 at 2.55 Å) and 6 Ir at 2.95 Å", "Ir": "7 Al (3 at 2.50, 1 at 2.55 and 3 at 2.56 Å), 3 Co at 2.95 Å and 3 La at 3.68 Å", "Al1": "4 Ir (1 at 2.55 and 3 at 2.56 Å), 3 Co at 2.55 Å and 6 Al (3 at 2.86 and 3 at 2.94 Å)", "Al2": "1 Co at 2.39 Å, 3 Ir at 2.50 Å, 3 Al at 2.86 Å and 3 La at 3.20 Å"}, "lowest_mixture_of_other_formulas": [{"formula": "CoIrAl2", "space_group": "Fm-3m", "share_of_atoms": 0.5, "formation_energy_eV_per_atom": -0.816, "structure_is_from": "the Materials Project"}, {"formula": "LaIrAl2", "space_group": "Cmcm", "share_of_atoms": 0.5, "formation_energy_eV_per_atom": -0.871, "structure_is_by_analogy": true}], "energy_above_that_mixture_meV_per_atom": 53}, "structure": {"cell": {"a": 4.171, "c": 26.935}, "sites": [["La", "3a", 0, 0, 0], ["Co", "3b", 0, 0, 0.5], ["Ir", "6c", 0, 0, 0.2299], ["Al", "6c", 0, 0, 0.1354], ["Al", "6c", 0, 0, 0.4114]], "relaxed_in": "r²SCAN", "before_relaxation": {"source": "a calculated one from the Alexandria database", "space_group": "R-3m", "cell": {"a": 4.2, "c": 26.925}, "sites": [["La", "3a", 0, 0, 0], ["Co", "3b", 0, 0, 0.5], ["Ir", "6c", 0, 0, 0.2307], ["Al", "6c", 0, 0, 0.1352], ["Al", "6c", 0, 0, 0.4103]]}}, "notes_on_the_results": {"notes": ["DFT often gives a metal weak moments that the real one lacks, so this one's may not be real."]}, "run_times": {"relaxation_and_ground_state": ["The learned potential PET-OMat, first guess at the structure, which DFT may not use (8 atoms): 10 s on 4 vCPUs (AMD EPYC).", "r²SCAN single point, 6 runs (8 atoms): from 8 s (338 k-points, light settings) to 16 s (100 k-points, spin-polarised) on 4 vCPUs (AMD EPYC), summing to 74 s.", "r²SCAN single point, 7 runs (spin-polarised): from 9 s (16 atoms, 169 k-points, light settings) to 21 s (16 atoms, 196 k-points, light settings) on 16 vCPUs (AMD EPYC), summing to 1.8 min.", "r²SCAN relaxation (8 atoms, 338 k-points, 5 steps): 10 s on 16 vCPUs (AMD EPYC).", "r²SCAN single point with band energies (16 atoms, 361 k-points, bands at 111 k-points, spin-polarised): 22 s on 16 vCPUs (AMD EPYC).", "r²SCAN single point with density of states (16 atoms, 100 k-points, 800-point k-mesh for the density of states, spin-polarised): 10 s on 16 vCPUs (AMD EPYC).", "r²SCAN+SOC single point with density of states (16 atoms, 100 k-points, 800-point k-mesh for the density of states): 43 s on 16 vCPUs (AMD EPYC).", "Together these used 56 vCPU-minutes."]}}